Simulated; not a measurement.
{"formula": "Ba2SrOsO6", "space_group": "I4/m", "property": "magnetic ordering temperature, exchange couplings and magnons", "method": {"name": "r²SCAN linear response, with a classical Monte Carlo", "program": "The DFT code and UppASD 6.0.2"}, "notes": ["These values belong to the calculated collinear order, which may well not be the real one, and another order would have others.", "The spins are turned slightly, with all the electrons free to relax, and the energy is mapped on E = −Σ J e·e over pairs of unit vectors, so a positive J favours parallel spins.", "The Curie–Weiss temperature is much rougher than an ordering temperature, and can have the wrong sign where couplings compete.", "A coupling's neighbours are the number of such pairs that an atom of its first site has, on average.", "An element's sites are numbered as they come in the structure.", "The values leave out spin–orbit coupling.", "The remaining notes are on the crystal's structure and ground state.", "Without a U, r²SCAN can turn an insulating oxide or halide with moments into a metal.", "The magnetic orders were compared without spin–orbit coupling, which is strong on Os, and can change which is lowest.", "r²SCAN can give a metal moments that are too large, or that the real one lacks, and can choose the wrong order."], "caution": "Some of these results are doubtful; see the notes after them.", "values": {"neel_temperature_K": 58, "mean_field_temperature_K": 77, "curie_weiss_temperature_K": -7.4, "model_keeps_the_order": true, "magnon_bandwidth_meV": 30, "fastest_magnon_speed_km_per_s": 8.0, "slowest_magnon_speed_km_per_s": 5.9, "mean_spins_with_what_they_induce_μB": {"Os": 1.92}, "chief_couplings": [{"pair": "Os–Os", "distance_Å": 5.98, "neighbours": 4, "spins": "parallel", "J_meV": 2.11}, {"pair": "Os–Os", "distance_Å": 6.08, "neighbours": 8, "spins": "opposed", "J_meV": -1.56}, {"pair": "Os–Os", "distance_Å": 8.46, "neighbours": 4, "spins": "parallel", "J_meV": 0.33}, {"pair": "Os–Os", "distance_Å": 8.74, "neighbours": 2, "spins": "parallel", "J_meV": -0.67}, {"pair": "Os–Os", "distance_Å": 10.42, "neighbours": 8, "spins": "opposed", "J_meV": 0.19}, {"pair": "Os–Os", "distance_Å": 10.42, "neighbours": 8, "spins": "opposed", "J_meV": -0.03}, {"pair": "Os–Os", "distance_Å": 10.59, "neighbours": 8, "spins": "parallel", "J_meV": 0.11}]}, "structure": {"cell": {"a": 5.983, "c": 8.736}, "sites": [["Ba", "4d", 0, 0.5, 0.25], ["Sr", "2a", 0, 0, 0], ["Os", "2b", 0, 0, 0.5], ["O", "4e", 0, 0, 0.2752], ["O", "8h", 0.231, 0.3297, 0]], "relaxed_in": "r²SCAN", "starting_structure": "a calculated one from the Open Quantum Materials Database"}, "ground_state": {"method": "r²SCAN", "program": "dft", "energy_above_hull_meV_per_atom": 0, "magnetic_order": "antiferromagnetic"}, "notes_on_the_results": {"notes": ["An oxide or a halide without a gap is often a false metal, whose couplings can be far from the real crystal's.", "In this calculation it is a metal. The moment on O1 (0.12 μB) counts as induced, and not as a spin. Induced moments are by Hirshfeld's partitioning.", "All of one atom's couplings add up to: Os +19.9 meV. In such a sum each counts as positive where it favours this order. The model fades them out between 12 and 24 Å, and each sum is of the faded ones, though the chief couplings are given whole. In the model, parallel spins lie 11 meV per spin above this order, with the structure held.", "In the model this order is stable against every small turn, so no spiral, canting or other order lies lower.", "The magnons are from linear spin-wave theory without anisotropy. The higher magnons would be broadened by the electrons' spin flips.", "The response is on a k-mesh of 432 points, with a smearing of 0.1 eV.", "A metal's distant couplings converge slowly. In our test on 142 metals of up to 16 atoms, by the force theorem, a k-mesh 1.5 times as fine, with the couplings faded out by 36 Å, changed the mean-field temperature by a median 1%. It changed those stiffnesses and magnon speeds that we would give as values by a median 3%, and one in ten by over 14%, and it reversed the order's stability against small turns in 9 of the metals.", "The remaining notes are on the crystal's structure and ground state.", "The Os ions lie on a symmetry axis and, by a rough count from the net moment, may have their d level partly filled. Uniform strains that split it led to no clearly lower state, but no run started from a Jahn–Teller distortion that alternates from ion to ion. So r²SCAN could have missed a gap that needs such a distortion, or an order of the orbitals or charges."]}, "run_times": {"this_property": ["r²SCAN single point (20 atoms, 75 k-points, spin-polarised, light settings): 3 s on 16 vCPUs (AMD EPYC).", "r²SCAN single point with exchange couplings (20 atoms, 432 k-points, spin-polarised): 5.2 min on 16 vCPUs (Intel Xeon).", "UppASD, classical Heisenberg Monte Carlo temperature scan with the model's ground state and spin waves (2 spins and 372 couplings per cell, supercells of some thousands of spins): 3.1 min on 2 vCPUs (Intel Xeon).", "Together these used 90 vCPU-minutes."]}}